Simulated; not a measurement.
{"molecule": "RhCp(CO)(N2)", "what": "The cross section and rate for the ionisation of carbonyl(cyclopentadienyl)(dinitrogen)rhodium by electrons, with its polarisability, in the gas", "formula": "C6H5N2ORh", "ligands": {"Cp": "cyclopentadienyl", "CO": "carbonyl", "N2": "dinitrogen"}, "about": "Each species is calculated as one molecule in vacuum, in its lowest form found. Molecules are chosen to fill series, and some have never been made.", "series": ["The ions of MCp(CO)(N2), in the gas", "The ions of RhCp(CO)L (L neutral), in the gas"], "method": {"structure": "The lowest form found of the neutral, a singlet, from starts that the learned potential OrbMol-v2 proposed. It was relaxed in ωB97X-D3(BJ), in PySCF.", "cross_section": "The binary-encounter-Bethe (BEB) model of Kim and Rudd (Phys. Rev. A 50, 3954), a formula with no fitted constant, on the binding and kinetic energies of Hartree–Fock orbitals from PySCF 2.15.1. Those are in def2-TZVP. The level with the largest share (93%) of the orbital that ωB97X-D3(BJ)'s ion lacks is moved to ωB97M-V's vertical ionisation energy, as is any that lies above that, and the others keep Hartree–Fock's energies, which are often too deep. The rates depend strongly on those levels, so they're rougher than the peak. It's the total over all the ions that a collision gives, but leaves out excitation followed by autoionisation. Orbitals of like energies are listed together. Atoms beyond Ne have that basis uncontracted, and SBKJC core potentials, after Huo and Kim (Chem. Phys. Lett. 319, 576). Ionisation from those cores is left out.", "on_G₀W₀'s_levels": "The same sum, on ωB97X-D3(BJ)'s orbitals in that basis, with their binding energies from PySCF's G₀W₀ (density-fitted, by analytic continuation), and with no level moved. Each estimates a band of the photoelectron spectrum, without spin–orbit coupling, though beyond about 20 eV a real band often breaks up into satellites. Levels that DFT puts deeper than 40 eV only keep DFT's energies, and are marked so. A level's make-up is Löwdin's, in the free atoms' orbitals.", "dipole_and_polarisability": "ωB97M-V without its VV10 term, in PySCF, with all electrons in x2c-TZVPPall and diffuse functions. The polarisability is the electronic part alone, from the dipole in small static fields."}, "checks_against_measurements": ["On 1 measured peak cross section of a transition metal's compound, BEB on Hartree–Fock's levels is off by 0.30 Å² (2.0%), but that is too few to judge. BEB on G₀W₀'s levels is off by 9.7%.", "The rates, and the cross sections away from the peak, aren't checked.", "On 23 measured first photoelectron bands of transition metals' compounds (mostly closed shells), G₀W₀ is off by a mean of 0.25 eV (2.6%) and at most 0.7 eV, which passes the limit of 5% that was set beforehand. Their deeper levels aren't checked.", "On 16 measured polarisabilities (of hydrides, halides, three metallocenes and OsO4), ωB97M-V is off by a mean of 0.31 Å³ (3.6%), which passes the limit of 6% that was set beforehand, as do its trends. It had no case like this one, so this counts as unchecked."], "vertical_ionisation_energy_eV": {"ωB97M-V": 7.19, "PBE0-D3(BJ)": 7.21, "r²SCAN-D4": 7.25, "B2GP-PLYP-D3(BJ)": 7.27}, "Hartree–Fock_orbitals_[binding_eV,kinetic_eV,electrons]": [[7.3, 42.1, 2, "moved to the ionisation energy"], [9.6, 42.5, 2], [10.2, 59.6, 2], [10.9, 70.9, 2], [11.6, 55.5, 2], [11.7, 67.7, 2], [14.5, 34.4, 4], [14.5, 36.8, 2], [15.0, 34.5, 2], [15.6, 34.5, 2], [17.0, 52.4, 4], [17.6, 49.9, 2], [17.9, 45.6, 4], [18.6, 55.6, 2], [19.5, 27.3, 2], [20.3, 36.0, 4], [21.6, 67.9, 2], [23.2, 60.6, 2], [26.4, 41.3, 4], [32.0, 38.3, 2], [40.5, 77.3, 2], [40.7, 69.5, 2], [64.3, 64.7, 6], [101.7, 43.2, 2], [306.6, 436.0, 12], [427.6, 602.1, 4], [561.5, 794.4, 2]], "BEB_cross_section_Å²": {"8 eV": 0.194, "10 eV": 0.727, "12 eV": 1.67, "15 eV": 3.4, "20 eV": 7.06, "30 eV": 13.4, "50 eV": 19.2, "70 eV": 20.8, "100 eV": 20.7, "200 eV": 17.1, "500 eV": 10.4, "1000 eV": 6.37}, "its_peak": {"eV": 82, "Å²": 21.0}, "BEB_rate_coefficient_for_Maxwellian_electrons_m³_per_s": {"kT = 2 eV": {"value": 9.7e-16, "with_the_methods'_highest_and_lowest_ionisation_energies": [9.3e-16, 9.7e-16]}, "kT = 3 eV": {"value": 5.6e-15, "with_the_methods'_highest_and_lowest_ionisation_energies": [5.4e-15, 5.6e-15]}, "kT = 5 eV": {"value": 2.9e-14, "with_the_methods'_highest_and_lowest_ionisation_energies": [2.9e-14, 2.9e-14]}, "kT = 10 eV": {"value": 1.4e-13, "with_the_methods'_highest_and_lowest_ionisation_energies": [1.4e-13, 1.4e-13]}}, "on_G₀W₀'s_levels": {"G₀W₀_levels_[binding_eV,kinetic_eV,electrons,make-up]": [[7.1, 49.6, 2, "56% C 2p, 31% Rh 4d"], [8.1, 64.6, 2, "78% Rh 4d"], [8.9, 69.4, 2, "86% Rh 4d"], [9.7, 47.2, 2, "56% C 2p, 33% Rh 4d"], [9.8, 61.5, 2, "62% Rh 4d, 22% C 2p"], [10.3, 50.7, 2, "47% C 2p, 46% Rh 4d"], [13.4, 36.8, 6, "76% C 2p"], [13.7, 33.8, 2, "75% C 2p"], [14.4, 35.4, 2, "66% C 2p, 26% H 1s"], [15.3, 53.8, 6, "49% O 2p, 26% C 2p"], [15.8, 54.5, 2, "48% N 2p, 25% N 2s"], [16.4, 46.4, 4, "88% N 2p"], [17.8, 27.6, 2, "53% C 2p, 28% H 1s"], [18.3, 38.3, 4, "45% C 2p, 25% C 2s"], [18.4, 63.1, 2, "35% O 2p, 25% C 2s"], [19.8, 60.6, 2, "43% N 2s, 42% N 2p"], [22.8, 42.2, 4, "55% C 2s, 29% C 2p"], [27.2, 38.9, 2, "62% C 2s, 25% C 2p"], [34.1, 78.4, 2, "58% O 2s"], [34.5, 70.7, 2, "68% N 2s, 28% N 2p"], [56.5, 65.3, 4, "98% Rh 4p", "DFT's"], [57.3, 64.8, 2, "97% Rh 4p", "DFT's"], [90.1, 43.9, 2, "96% Rh 4s", "DFT's"], [280.7, 435.5, 12, "99% C 1s", "DFT's"], [395.4, 601.2, 4, "100% N 1s", "DFT's"], [524.7, 793.7, 2, "100% O 1s", "DFT's"]], "BEB_cross_section_Å²": {"8 eV": 0.196, "10 eV": 1.06, "12 eV": 2.48, "15 eV": 4.79, "20 eV": 9.6, "30 eV": 17.0, "50 eV": 23.2, "70 eV": 24.7, "100 eV": 24.4, "200 eV": 19.8, "500 eV": 11.9, "1000 eV": 7.28}, "its_peak": {"eV": 78, "Å²": 24.8}, "BEB_rate_coefficient_for_Maxwellian_electrons_m³_per_s": {"kT = 2 eV": 1.4e-15, "kT = 3 eV": 7.7e-15, "kT = 5 eV": 3.9e-14, "kT = 10 eV": 1.8e-13}, "agreement": "Its first level, at 7.10 eV, is 1% below ωB97M-V's vertical ionisation energy without its spin–orbit shift. Its peak is 18% above that on Hartree–Fock's levels, and its rate at kT = 3 eV is 39% above theirs."}, "in_ωB97M-V": {"dipole_moment_D": 1.91, "mean_polarisability_Å³": 17.6}, "atoms_in_ωB97X-D3(BJ)_Å": "Rh 0.000 0.000 0.000; C 1.333 -1.593 0.585; C 1.461 -0.620 1.644; C 0.190 -0.488 2.228; C -0.703 -1.460 1.617; C 0.019 -2.189 0.658; H 2.147 -1.941 -0.051; H 2.356 -0.052 1.893; H -0.083 0.200 3.028; H -1.747 -1.612 1.890; H -0.354 -3.002 0.038; C 0.682 0.419 -1.673; O 1.121 0.661 -2.705; N -1.405 1.379 -0.131; N -2.196 2.137 -0.181", "run_times": ["ωB97X-D3(BJ) relaxations of a neutral species, with its vibrations, and its single points in four functionals and with spin–orbit coupling, and its ions at that structure, its Hartree–Fock orbitals and its dipole in small fields, in PySCF (15 atoms): 1,642 s on 8 vCPUs (AMD EPYC).", "ωB97X-D3(BJ) single points of a neutral and its cation, with the neutral's Hartree–Fock orbitals and G0W0 levels, in PySCF (15 atoms): 171 s on 8 vCPUs (AMD EPYC)."]}